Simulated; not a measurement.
{"formula": "CdTeO3", "space_group": "Pnma", "property": "the gap in a hybrid made for molecules, with unscreened exchange at long range", "method": {"name": "a long-range corrected hybrid, starting from the crystal as relaxed in r²SCAN", "program": "dft", "settings": {"hybrid": "CAM-B3LYP"}, "run_in": "CAM-B3LYP", "as_run": ["The DFT code calculated the crystal as relaxed in r²SCAN, with no atom moved, in CAM-B3LYP, which has 19% exact exchange at short range and 65% at long range, with parameters fitted to molecules."], "in_general": "CAM-B3LYP (Yanai et al., 2004) and LC-ωPBE (Vydrov and Scuseria, 2006) lack a crystal's screening. Spin–orbit coupling and zero-point motion are left out. Allowing for those, in our tests CAM-B3LYP's gaps were 1 to 3 eV too wide in semiconductors and main-group oxides, and LC-ωPBE's 4 to 5, reaching 5 and 7 with partly filled d shells. CAM-B3LYP was within about 1 eV in alkali halides and alkaline-earth fluorides. The DFT code gives the levels and the moments. Our own scripts find the band edges, taking levels between the k-mesh's points from a like hybrid of shorter range."}, "notes": ["The DFT code calculated the crystal as relaxed in r²SCAN, with no atom moved, in CAM-B3LYP, which has 19% exact exchange at short range and 65% at long range, with parameters fitted to molecules."], "structure": {"cell": {"a": 7.493, "b": 14.566, "c": 11.082}, "sites": [["Cd", "8d", 0.0346, 0.0008, 0.2331], ["Cd", "8d", 0.216, 0.1327, 0.9781], ["Te", "4c", 0.1935, 0.25, 0.2311], ["Te", "4c", 0.4218, 0.25, 0.7304], ["Te", "8d", 0.1947, 0.085, 0.5008], ["O", "4c", 0.1543, 0.25, 0.8522], ["O", "4c", 0.3479, 0.25, 0.0971], ["O", "8d", 0.0195, 0.6501, 0.3327], ["O", "8d", 0.0569, 0.1519, 0.1712], ["O", "8d", 0.083, 0.5965, 0.0772], ["O", "8d", 0.1358, 0.5207, 0.5915], ["O", "8d", 0.2338, 0.5085, 0.8685]], "relaxed_in": "r²SCAN", "starting_structure": "a measured one from the Crystallography Open Database"}, "values": {"band_gap_by_CAM-B3LYP_in_eV": 6.79}, "notes_on_the_results": {"notes": ["Band gap (CAM-B3LYP): 6.79 eV, indirect, from Γ to a point near k = (0.29, 0, 0). At their nearest, the two edges' k-points lie 0.24 Å⁻¹ apart. The least direct gap is 6.89 eV, at a point near k = (0.19, 0, 0). r²SCAN's own gap is 3.07 eV, and its least direct gap is 3.16 eV. Here k is in the reciprocal axes of the conventional cell."]}, "run_times": {"this_calculation": ["CAM-B3LYP single point (80 atoms, 4 k-points): 5.0 min on 32 vCPUs (AMD EPYC).", "The DFT code, double-range-separated hybrid single point with band energies (80 atoms, 4 k-points, bands at 3 k-points): 1.8 h on 32 vCPUs (AMD EPYC).", "Together these used 60 vCPU-hours."]}}